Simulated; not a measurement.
{"formula": "Ca3GeN3", "space_group": "R-3", "property": "refractive index and optical absorption", "method": {"name": "r²SCAN by independent particles, moved to HSE06's gap, without excitons, local fields, phonons or spin–orbit coupling", "program": "dft", "known_error": "In our tests on 54 crystals with direct gaps over 1.2 eV, it missed the refractive index measured below the gap by 3% on average, while Abbe numbers were about a quarter too high, and absorption near the edge was often only half the measured."}, "notes": ["The onsets share the error of HSE06's gap. In our tests on 150 semiconductors to which it gave 1 to 4 eV, HSE06 missed the measured gap by 0.3 eV on average, and was up to about 1 eV too narrow in ionic ones.", "Coordinates of k are in the reciprocal axes of the conventional cell."], "caution": "Some of these results are doubtful; see the notes after them.", "values": {"refractive_index_at_long_wavelengths": 2.38, "electronic_permittivity": 5.68, "refractive_index_at_589_nm": 2.63, "refractive_index_at_589_nm_by_polarisation": {"across c": 2.48, "along c": 2.93}, "birefringence_at_long_wavelengths": 0.188, "birefringence_at_589_nm": 0.447, "abbe_number": null, "onset_of_direct_absorption_at_1_per_μm_eV": 1.67, "onset_above_band_gap_eV": 0.42, "onset_of_direct_absorption_at_10_per_μm_eV": 2.09, "direct_absorption_at_589_nm_per_μm": 11, "efficiency_of_an_ideal_solar_cell_0.5_μm_thick_by_direct_absorption_percent": 20.0}, "structure": {"cell": {"a": 9.176, "c": 9.29}, "sites": [["Ca", "18f", 0.047, 0.2783, 0.1754], ["Ge", "6c", 0, 0, 0.3695], ["N", "18f", 0.0425, 0.2143, 0.6951]], "relaxed_in": "r²SCAN", "starting_structure": "a calculated one from the Open Quantum Materials Database"}, "ground_state": {"method": "r²SCAN", "program": "dft", "energy_above_hull_meV_per_atom": 0, "magnetic_order": "none"}, "notes_on_the_results": {"notes": ["Every transition is moved up by 0.50 eV, which makes the least direct gap 1.67 eV, as in HSE06. The band gap in HSE06 is 1.25 eV, and without phonons nothing is absorbed between the two.", "The transition across r²SCAN's least direct gap, at a point near k = (0, 0, 0.4), is weak: its Kane energy 2|p|²/m is 0.60 eV, as a mean over polarisations (0.00 across c and 1.8 along c). No transition at that point up to 3.0 eV higher has a mean Kane energy of 1 eV.", "Some polarisation reaches 1 per μm at 1.67 eV, and at 1.92 eV all of them do, a spread of 0.26 eV. By axis, it is first reached at 1.92 eV across c and 1.67 eV along c.", "Up to 9 eV, the mean ε₂, smoothed, has 6 peaks, of which the lowest in energy and the most prominent are 2.6 at 2.1 eV, 6.2 at 4.8 eV, 6.6 at 5.4 eV and 5.7 at 6.7 eV.", "Light of 589 nm lies above the direct gap, so the index there is the real part of a complex one, which we haven't tested and which can change fast with the wavelength. The mean index doesn't rise from 656 nm to 486, where it is 2.70 and 2.32, so it has no Abbe number.", "The mean indices, the absorption, its onsets and the efficiency are from n and k averaged over the three principal polarisations, whose permittivities are the eigenvalues of the complex tensor. The electronic permittivity is the mean of those eigenvalues in the static limit, and so needn't be the mean index squared. At 589 nm the three polarisations have indices of 2.48, 2.48 and 2.93, and coefficients 4πk/λ of 1.7, 1.7 and 30 per μm. Where the polarisations differ much, a real film or powder can be far from their mean, depending on its grains' size and orientation.", "Sunlight (AM1.5G) offers 37.5 mA/cm² above the band gap of 1.25 eV, of which a film 500 nm thick on a mirror, with no reflection at its front, absorbs 23.0. With only the radiative loss of a perfect absorber with that gap, a film's efficiency would be 20.0%. That counts only direct absorption. With so indirect a gap a real film also absorbs with a phonon's help, as silicon does, and could be far more efficient.", "The remaining notes are on the crystal's structure and ground state.", "At its size, the gap in r²SCAN is typically 20 to 40% too narrow, by our tests, and can be under half the real one."]}, "run_times": {"this_property": ["HSE06 single point with band energies (14 atoms, 81 k-points, bands at 2 k-points): 85 s on 16 vCPUs (Intel Xeon).", "r²SCAN single point with independent-particle optics, 2 runs (14 atoms, 160 k-points): 13 s (1 k-point for the optics, 49 empty bands) and 9.1 min (77 empty bands) on 4 vCPUs (AMD EPYC).", "Together these used 60 vCPU-minutes."]}}